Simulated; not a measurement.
{"formula": "SbSCl", "space_group": "Pnma", "property": "relaxed structure and formation energy", "method": {"name": "r²SCAN+rVV10", "program": "dft", "known_error": "On crystals of molecules or chains in our tests, it missed measured formation enthalpies by 0.07 eV per atom and volumes by 3% on average. Its competing phases and elements may have used any of our builds. Put on one zero, their energies agreed within 0.13 meV per atom in nine of ten, but about one magnetic run in fifty ended in another state."}, "notes": ["A learned potential took the relaxation's first steps, and DFT finished it. No distortion of lower symmetry was looked for, except any that an order of spins or orbitals brings, so the crystal may be unstable against one.", "The values with spin–orbit coupling rest on a further run, with no atom moved. All the others leave it out.", "The hull is built from a list of measured and predicted phases of these elements, in the same method. Most of those were relaxed by a learned potential and then loosely by DFT, which in a few left the potential's cell as it was.", "The formation energy is relative to rhombohedral Sb, orthorhombic S₈ and Cl₂ molecules.", "Our list of phases has no other structure of this formula, so none was compared.", "The gap in r²SCAN+rVV10 is typically 20 to 30% too narrow, by our tests.", "With spin–orbit coupling a gap in r²SCAN+rVV10 is usually too narrow, so it needn't be nearer the real one than the gap without."], "structure": {"cell": {"a": 7.954, "b": 3.877, "c": 9.83}, "sites": [["Sb", "4c", 0.1206, 0.25, 0.1356], ["S", "4c", 0.3284, 0.25, 0.4563], ["Cl", "4c", 0.0195, 0.25, 0.6929]], "relaxed_in": "r²SCAN+rVV10", "before_relaxation": {"source": "a calculated one from the Open Quantum Materials Database", "space_group": "Pnma", "cell": {"a": 8.213, "b": 3.908, "c": 10.113}, "sites": [["Sb", "4c", 0.1087, 0.25, 0.1368], ["S", "4c", 0.329, 0.25, 0.4627], ["Cl", "4c", 0.03, 0.25, 0.6999]]}}, "values": {"formation_energy_eV_per_atom": -0.685, "energy_above_hull_meV_per_atom": 0, "cohesive_energy_eV_per_atom": 3.08, "band_gap_eV": 1.86, "gap_is_direct": false, "least_direct_gap_eV": 2.05, "density_g_per_cm3": 4.15, "volume_Å3_per_atom": 25.26, "magnetic_order": "none", "formation_energy_with_spin_orbit_eV_per_atom": -0.675, "band_gap_with_spin_orbit_eV": 1.75, "least_direct_gap_with_spin_orbit_eV": 1.95, "dimensions_of_bonding": 1, "is_polar": false, "nearest_neighbours_Å": {"Sb–S": 2.49, "Sb–Cl": 2.8}, "neighbours": {"Sb": "3 S (1 at 2.49 and 2 at 2.65 Å) and 2 Cl at 2.80 Å", "S": "3 Sb (1 at 2.49 and 2 at 2.65 Å)", "Cl": "2 Sb at 2.80 Å (88° apart)"}, "shortest_distances_of_other_pairs_Å": {"Sb–Sb": 3.81}, "lowest_mixture_of_other_formulas": [{"formula": "Sb4S5Cl2", "space_group": "Pnma", "share_of_atoms": 0.733, "formation_energy_eV_per_atom": -0.518, "structure_is_from": "the Materials Project"}, {"formula": "SbCl3", "space_group": "Pnma", "share_of_atoms": 0.267, "formation_energy_eV_per_atom": -1.099, "structure_is_from": "the Materials Project"}], "energy_above_that_mixture_meV_per_atom": -12}, "notes_on_the_results": {"notes": ["Through its 3 S and 2 Cl, Sb shares edges with 4 Sb.", "The strongest bonds, judged by their lengths, form chains, and the shortest contact between those is S–Cl at 3.38 Å.", "No moments survive from a start with parallel spins.", "The band gap is indirect, from a point near k = (0, 0.19, 0) to Γ. The least direct gap lies at Γ. Here k is in the reciprocal axes of the conventional cell."]}, "run_times": {"relaxation_and_ground_state": ["The learned potential PET-MAD, first guess at the structure, which DFT may not use (12 atoms): 11 s on 4 vCPUs (AMD EPYC).", "r²SCAN+rVV10 single point, 2 runs (12 atoms): 6 s (24 k-points) and 13 s (36 k-points, spin-polarised) on 4 vCPUs (AMD EPYC).", "r²SCAN+rVV10 relaxation, 2 runs (12 atoms): 9 s (126 k-points, 2 steps) and 13 s (36 k-points, 10 steps) on 16 vCPUs (AMD EPYC).", "r²SCAN+rVV10 single point with band energies (12 atoms, 36 k-points, bands at 68 k-points): 10 s on 16 vCPUs (AMD EPYC).", "r²SCAN+rVV10 single point with band energies, 2 runs (12 atoms, 36 k-points): 9 s (bands at 7 k-points) and 12 s (bands at 21 k-points) on 4 vCPUs (AMD EPYC).", "r²SCAN+rVV10+SOC single point with band energies, 2 runs (12 atoms, 24 k-points): 10 s (bands at 14 k-points) and 10 s (with a search for the band edges over many further k-points) on 16 vCPUs (AMD EPYC).", "Together these used 17 vCPU-minutes."]}}